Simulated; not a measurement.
{"formula": "Na2AlSi3O8(OH)", "space_group": "P-1", "property": "lattice thermal conductivity", "of": {"temperature_K": 300}, "method": {"name": "the phonons' Boltzmann equation with three-phonon, four-phonon and isotope scattering, and wave-like tunnelling between branches, on forces from r²SCAN", "program": "The DFT code, phono3py 4.13 and FourPhonon 1.3, with our own scripts for the force constants", "known_error": "In our test of r²SCAN near 300 K on 44 crystals that are bonded in three dimensions, it lay typically 13% above single crystals' measured values and 50% above polycrystals', and one in ten was off by a factor of 2. None of those was a metal or a magnet, or held hydrogen."}, "notes": ["The conductivity is a mean over directions, for the perfect lattice as it is at 0 K, whether or not that survives to this temperature.", "The force constants were fitted to the forces in 142 randomly displaced supercells, with Born charges found by perturbation theory with r²SCAN.", "The strongest bonds set the cubic forces' share, which says little of a loosely held atom.", "The carriers' medians are weighted by the heat that each mode carries, and that of the free path needn't be the product of the other two. These medians follow whichever modes still carry the heat, so more scattering can raise them.", "Branches are counted from the lowest at each wavevector.", "The phonons' mesh has 125 wavevectors, and a listed mode's share of the heat is that of all its equivalent wavevectors together. The modes nearest Γ also stand for the longer waves that the mesh misses, so their shares, and those of the lowest frequencies, depend on the mesh. The four-phonon rates are sampled at random, so the lifetime and share of a mode that is scattered mostly that way can be far off.", "Tunnelling between branches is in the conductivity, and is left out of the shares of the heat and of the medians.", "Hydrogen's zero-point motion is large, and its effect on the force constants is left out. In our test, r²SCAN gave LiH 1.5 times its measured conductivity, and NaH 3 times a pressed pellet's.", "An element's sites are numbered in the order in which the structure lists them.", "Wavevectors q are in the reciprocal axes of the conventional cell.", "The remaining notes are on the crystal's structure and ground state.", "The gap in r²SCAN is typically 20 to 30% too narrow, by our tests."], "structure": {"cell": {"a": 7.184, "b": 7.265, "c": 8.646, "alpha": 80.21, "beta": 79.17, "gamma": 64.34}, "sites": [["Na", "2i", 0.1151, 0.215, 0.0545], ["Na", "2i", 0.2615, 0.4132, 0.4429], ["Al", "2i", 0.4545, 0.8038, 0.8528], ["H", "2i", 0.0866, 0.4337, 0.7498], ["Si", "2i", 0.0823, 0.0941, 0.6939], ["Si", "2i", 0.3068, 0.9453, 0.3636], ["Si", "2i", 0.3934, 0.4021, 0.813], ["O", "2i", 0.0266, 0.331, 0.6472], ["O", "2i", 0.126, 0.9558, 0.269], ["O", "2i", 0.1397, 0.4997, 0.8195], ["O", "2i", 0.2018, 0.9977, 0.8502], ["O", "2i", 0.2309, 0.9543, 0.5504], ["O", "2i", 0.3649, 0.1334, 0.2869], ["O", "2i", 0.4567, 0.2371, 0.9653], ["O", "2i", 0.4771, 0.5764, 0.7958], ["O", "2i", 0.4942, 0.278, 0.6524]], "relaxed_in": "r²SCAN", "starting_structure": "a measured one from the Crystallography Open Database"}, "values": {"conductivity_W_per_m_K": 2.1, "conductivity_by_axis_W_per_m_K": {"a": 2.4, "b": 2.3, "c": 2.0}, "principal_conductivities_W_per_m_K": [1.8, 2.1, 2.5], "isotopically_pure_conductivity_W_per_m_K": 2.1, "conductivity_in_100_nm_grains_W_per_m_K": 1.9, "conductivity_by_axis_within_one_100_nm_grain_W_per_m_K": {"a": 2.1, "b": 2.0, "c": 1.8}, "frequency_below_which_heat_is_carried_in_100_nm_grains_cm-1": {"50%": 72, "90%": 428}, "percent_of_heat_by_the_lowest_three_branches_in_100_nm_grains": 57, "lattice_thermal_diffusivity_mm2_per_s": 1.0, "isochoric_heat_capacity_MJ_per_m3_K": 2.09, "heat_carriers": {"median_free_path_nm": 11, "median_speed_km_per_s": 3.0, "median_lifetime_ps": 3.6, "percent_of_heat_capacity_that_carries_half_the_heat": 0.74}, "frequency_below_which_heat_is_carried_cm-1": {"50%": 63, "90%": 389}, "percent_of_heat_by_frequency_cm-1": {"0 to 100": 67, "100 to 200": 12, "200 to 300": 7, "300 to 400": 5, "400 to 500": 4, "500 to 600": 2, "over 600": 4}, "percent_of_heat_by_branch": {"1": 19, "2": 32, "3": 13, "4": 2, "5": 1, "6": 1, "7 to 96": 33}, "modes_that_carry_the_most_heat": [{"branch": 2, "at": "q = (0, 1/5, 0)", "equivalent_wavevectors": 2, "frequency_cm-1": 40, "speed_km_per_s": 3.7, "lifetime_ps": 15, "percent_of_heat": 4.5}, {"branch": 2, "at": "q = (0, 0, 1/5)", "equivalent_wavevectors": 2, "frequency_cm-1": 32, "speed_km_per_s": 4.1, "lifetime_ps": 15, "percent_of_heat": 4.1}, {"branch": 2, "at": "q = (0, 1/5, 1/5)", "equivalent_wavevectors": 2, "frequency_cm-1": 46, "speed_km_per_s": 3.8, "lifetime_ps": 15, "percent_of_heat": 4.0}, {"branch": 2, "at": "q = (1/5, 0, 0)", "equivalent_wavevectors": 2, "frequency_cm-1": 42, "speed_km_per_s": 4.0, "lifetime_ps": 8.6, "percent_of_heat": 2.9}, {"branch": 3, "at": "q = (1/5, 0, 0)", "equivalent_wavevectors": 2, "frequency_cm-1": 63, "speed_km_per_s": 5.4, "lifetime_ps": 4.6, "percent_of_heat": 2.9}, {"branch": 2, "at": "q = (1/5, 0, 1/5)", "equivalent_wavevectors": 2, "frequency_cm-1": 45, "speed_km_per_s": 3.5, "lifetime_ps": 13, "percent_of_heat": 2.9}, {"branch": 1, "at": "q = (1/5, 1/5, 0)", "equivalent_wavevectors": 2, "frequency_cm-1": 40, "speed_km_per_s": 3.4, "lifetime_ps": 11, "percent_of_heat": 2.6}, {"branch": 3, "at": "q = (0, 1/5, 0)", "equivalent_wavevectors": 2, "frequency_cm-1": 60, "speed_km_per_s": 5.1, "lifetime_ps": 4.3, "percent_of_heat": 2.4}], "heat_capacity_weighted_anharmonic_linewidth_percent_of_frequency": 3.3, "cubic_forces_at_classical_thermal_displacements_percent_of_harmonic": 14, "four_phonon_percent_of_heat_carrying_phonons_scattering": 20, "tunnelling_percent_of_conductivity": 30}, "ground_state": {"method": "r²SCAN", "program": "dft", "energy_above_hull_meV_per_atom": 0, "magnetic_order": "none"}, "notes_on_the_results": {"notes": ["The direction of the lowest principal value lies 40° from the normal to a and c.", "The conductivity would be 22% higher without four-phonon scattering, and unchanged in the relaxation-time approximation.", "Our own correction for the longest sound waves, which phono3py's mesh samples poorly, gives 13% of the conductivity.", "The grains' walls are taken to scatter every phonon. The conductivity in grains includes 0.64 W/(m K) of tunnelling, which was calculated again with the walls' scattering added to the modes' widths. The values by axis within one grain include tunnelling.", "Tunnelling isn't calculated again for the mean values without four-phonon scattering and with one isotope of each element, but is held at 0.64 W/(m K).", "By the fitted force constants, the lowest optical mode at Γ is 74 cm⁻¹, with 61% of its kinetic energy on O (16% on O5 and 15% on O6), 22% on Na (15% on Na1) and 13% on Si; and the lowest mode of the waves that double the cell, at q = (0, 0, 1/2), is 60 cm⁻¹, with 52% of its kinetic energy on O, 26% on Si (10% on Si1) and 18% on Na (16% on Na2). A mode can be low because its atoms are heavy, so these shares needn't show which atom is held most loosely.", "A separate calculation of its harmonic spectrum, by frozen waves, found no imaginary mode at its own wavevectors."]}, "run_times": {"this_property": ["Drawing of randomly displaced supercells: 7 s on 4 vCPUs (Intel Xeon).", "r²SCAN single point, 136 runs: from 5 s (96 atoms, 4 k-points) to 42 s (160 atoms, 6 k-points) on 16 vCPUs, summing to 32 min.", "r²SCAN single point, 10 runs (96 atoms, 2 k-points): 17 to 25 s each on 4 vCPUs (Intel Xeon), summing to 3.5 min.", "r²SCAN DFPT permittivity and Born charges with their ground state (32 atoms, 36 k-points, further k-points of its own for the field's response): 34 s on 16 vCPUs (Intel Xeon).", "phono3py and FourPhonon, phonon Boltzmann transport with three-phonon scattering and randomly sampled four-phonon processes, after a fit of force constants to given forces (32 atoms, 125 three-phonon q-points): 25 min on 32 vCPUs (Intel Xeon).", "Together these used 22 vCPU-hours."]}}